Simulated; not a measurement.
{"formula": "Co4Ni3", "space_group": "Immm", "property": "electric field gradients and quadrupole couplings", "method": {"name": "r²SCAN", "program": "our DFT code", "known_error": "In our tests on 74 crystals, none a known magnet or with a U, 83 quadrupole couplings lay typically 10% from the measured ones, but small ones can be far off, and in four salts with nearly degenerate d orbitals Fe's Mössbauer splittings were mostly 1.6 to 3 times too large."}, "notes": ["The gradients are for atoms at rest. Vzz is the tensor's principal value of largest size. A coupling is the size of eQVzz/h, for the isotope's tabulated quadrupole moment Q (Stone, IAEA, INDC(NDS)-0833, 2021). A site's number counts its element's sites in the structure's order.", "The gradients are those of the magnetic state, whose order, uneven filling of the orbitals or slight distortion can give a site a gradient or an asymmetry that the structure's symmetry forbids. Where it makes a site's atoms differ, the largest is given. An NQR line leaves out the hyperfine field of that order, which would split it.", "The remaining notes are on the crystal's structure and ground state.", "r²SCAN puts the magnetic metals Cr, Fe and Co too low in energy beside many of their compounds, so one that has been made can seem unstable, most of all where that element is among its competing phases.", "r²SCAN can give a metal moments that are too large, or that the real one lacks, and can choose the wrong order."], "caution": "Some of these results are doubtful; see the notes after them.", "structure": {"cell": {"a": 2.423, "b": 3.598, "c": 17.09}, "sites": [["Co", "4i", 0, 0, 0.286], ["Co", "4i", 0, 0, 0.4284], ["Ni", "2a", 0, 0, 0], ["Ni", "4i", 0, 0, 0.1423]], "relaxed_in": "r²SCAN", "starting_structure": "a calculated one from the Alexandria database"}, "values": {"sites": {"Co1": {"Vzz_1e21_V_per_m2": -2.0, "asymmetry": 0.03, "Vzz_axis": "along b", "isotope": "59Co", "quadrupole_coupling_size_MHz": 20.3, "highest_NQR_line_MHz": 4.34}, "Co2": {"Vzz_1e21_V_per_m2": -3.27, "asymmetry": 0.22, "Vzz_axis": "along b", "isotope": "59Co", "quadrupole_coupling_size_MHz": 33.2, "highest_NQR_line_MHz": 7.09}, "Ni1": {"Vzz_1e21_V_per_m2": -0.99, "asymmetry": 0.34, "isotope": "61Ni", "quadrupole_coupling_size_MHz": 3.86, "highest_NQR_line_MHz": 1.97}, "Ni2": {"Vzz_1e21_V_per_m2": 0.54, "asymmetry": 0.89, "isotope": "61Ni", "quadrupole_coupling_size_MHz": 2.1, "highest_NQR_line_MHz": 1.18}}}, "ground_state": {"method": "r²SCAN", "program": "our DFT code", "energy_above_hull_meV_per_atom": 23, "magnetic_order": "ferromagnetic"}, "notes_on_the_results": {"notes": ["By Löwdin's projections, Co1's d orbitals hold 7.75 electrons, and dxy + dx²−y² − (dxz + dyz)/2 − dz² is −0.07, with z along the axis of Vzz; Co2's d orbitals hold 7.73 electrons, and dxy + dx²−y² − (dxz + dyz)/2 − dz² is −0.11, with z along the axis of Vzz. These counts move charge from anions to cations, so they compare only between sites with like neighbours, and to about 0.03 electron. A positive imbalance makes Vzz more positive, but uneven p orbitals, which aren't counted, often outweigh it.", "The gradient at Ni1 and Ni2 is less sure than the known error says. In our repeats of gradients over 0.3 × 10²¹ V/m² that passed our other checks, our DFT code's and VASP's sizes differed by over a quarter at 17 of 48 sites of Ni and 12 of 44 of Ir, against 4% of all others.", "At Ni1 and Ni2, a coarser mesh of k-points may change the gradient by up to a quarter, or by 0.04 × 10²¹ V/m² where it is small.", "Where the asymmetry is near 1, Vzz's sign and axis say little."]}, "run_times": {"this_property": ["Our DFT code, r²SCAN single point with electric field gradients, 2 runs (7 atoms, spin-polarised): 61 s (2,700 k-points) and 2.5 min (5,760 k-points) on 16 vCPUs (AMD EPYC).", "Our DFT code, r²SCAN single point (7 atoms, 1,280 k-points, spin-polarised): 52 s on 16 vCPUs (AMD EPYC).", "Together these used 71 vCPU-minutes."]}}